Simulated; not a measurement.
{"material": "CuZn(110) on Ta₂C(01−11) (anti-CdI₂ structure)", "family": "metal films on conducting carbides and nitrides", "design": {"metal": "CuZn(110)", "substrate": "Ta2C(01-11)"}, "interface": "CuZn(110) on Ta₂C(01−11) (anti-CdI₂ structure)", "metal_structure": "caesium chloride", "model": "A clean film on a clean face, at 0 K. It is strained to a common cell with at least six of its atoms to a layer, and never to a smaller one or a multiple of that, even where the two lattices match, so it usually meets the face at many different sites. The work of adhesion is the work to part them, or twice the metal's surface energy if that is less. The contact angle follows from it by the Young–Dupré equation.", "method": "r²SCAN+rVV10 with PAW at 450 eV, in the DFT code. The learned potential PET-MAD searched for the face's reconstruction and the film's placing, and DFT relaxed the lowest that it found, with the ceramic's lower half held and the film's outer layers rigid. There is no dipole correction. Each material's crystal and surface energy, and an insulator's band edges, were calculated once beforehand, and aren't among this design's timed runs.", "check_against_measurements": {"summary": "The work of adhesion was compared with published wetting, mostly read at second hand (Samsonov 1980, Xiao 1996, Nicholas 1998, Frage 2002, and others). Nearly all is of liquid drops, whose works were divided by 0.78, the median ratio of the liquids' measured tensions to the calculated surface energies. Only six pairs on these crystals were scored, too few for a verdict. Changes between Ag, Cu, Co and Ni on TiN were 0.89 J/m² off, against 1.68 for predicting none. The one change of substrate was 2.7 J/m² off, against a single doubtful angle for Co on ZrN, so the least change is supported only for a change of metal. On TiN and TiC, Ag, Cu, Co and Sn came out 0.5 to 1.2 J/m² too high. Pairs that reacted in the laboratory or were disputed were left out, though some are allowed here, such as Co on TiC. The angle was not scored, and the height is unchecked. Those six are all on the rock salt structure. Two that were found later, Cu on Mo₂C and Ag on Ti₂SnC, were missed by 0.1 and 0.2 J/m². The second was calculated to wet fully, so its value is just twice silver's surface energy. The other structures are unchecked, as are films of Sb, Bi and compounds.", "properties": {"work of adhesion": {"bar": "missed, with an error in a change of 1.30 J/m² where at most 0.45 was allowed, on 4 independent changes where 8 were needed", "least_change_taken_as_resolved": "1.5 J/m²"}}}, "warnings": ["The film is perfectly ordered, and none of its elements is let gather at a face. Its contact angle is only formal."], "work_of_adhesion_J_per_m2": 3.07, "work_to_part_J_per_m2": 3.07, "work_to_part_before_sides_relax_J_per_m2": 3.53, "work_to_part_by_PET_MAD_J_per_m2": 2.62, "given_back_as_sides_relax_J_per_m2": {"film": 0.3, "ceramic": 0.16}, "contact_angle_degrees": 26, "metal_surface_energy_J_per_m2": 1.61, "ceramic_surface_energy_mean_of_both_faces_J_per_m2": 3.0, "first_layer_above_highest_ceramic_atom_angstrom": 2.13, "first_layer_to_nearest_ceramic_atom": {"Cu–Ta": {"least_angstrom": 2.6, "mean_angstrom": 2.71, "film_atoms": 6, "film_atoms_near_the_least": 6, "near_means_within_angstrom": 0.35}, "Cu–C": {"least_angstrom": 2.09, "mean_angstrom": 2.97, "film_atoms": 6, "film_atoms_near_the_least": 1, "near_means_within_angstrom": 0.35}, "Zn–Ta": {"least_angstrom": 2.64, "mean_angstrom": 2.75, "film_atoms": 6, "film_atoms_near_the_least": 6, "near_means_within_angstrom": 0.35}, "Zn–C": {"least_angstrom": 2.27, "mean_angstrom": 3.01, "film_atoms": 6, "film_atoms_near_the_least": 1, "near_means_within_angstrom": 0.35}}, "in_the_top_angstrom_of_a_cell_of_the_bare_face": "1 C and 2 Ta", "area_angstrom2": 69.7, "film_principal_strains": [0.0092, -0.0361], "angle_as_laid_between_film_shortest_in_plane_bond_and_face_shortest_repeat_degrees": 21.9, "k_mesh": [5, 2, 1], "crystals": ["Ta₂C is indexed in P-3m1, with a = 3.103 Å, c = 4.933 Å, as DFT relaxed it. It started from the Crystallography Open Database's entry 8101059, which PET-MAD relaxed first.", "CuZn is indexed in Pm-3m, with a = 2.906 Å, as DFT relaxed it. It started from the Crystallography Open Database's entry 9008814, which PET-MAD relaxed first."], "structure_relaxed_by_PET_MAD": {"cell_angstrom": [[1.551, 5.617, 0.0], [-10.86, 5.617, 0.0], [0.0, 0.0, 26.904]], "elements": ["Ta", "Ta", "Ta", "Ta", "C", "C", "C", "C", "Ta", "Ta", "Ta", "Ta", "Ta", "Ta", "Ta", "Ta", "C", "C", "C", "C", "Ta", "Ta", "Ta", "Ta", "Ta", "Ta", "Ta", "Ta", "C", "C", "C", "C", "Ta", "Ta", "Ta", "Ta", "Ta", "Ta", "Ta", "Ta", "C", "C", "C", "C", "Ta", "Ta", "Ta", "Ta", "Zn", "Zn", "Zn", "Zn", "Zn", "Zn", "Cu", "Cu", "Cu", "Cu", "Cu", "Cu", "Zn", "Zn", "Zn", "Zn", "Zn", "Zn", "Cu", "Cu", "Cu", "Cu", "Cu", "Cu", "Zn", "Zn", "Zn", "Zn", "Zn", "Zn", "Cu", "Cu", "Cu", "Cu", "Cu", "Cu", "Zn", "Zn", "Zn", "Zn", "Zn", "Zn", "Cu", "Cu", "Cu", "Cu", "Cu", "Cu"], "positions_angstrom": [[-6.205, 6.671, 5.564], [-3.102, 6.671, 5.564], [-9.308, 6.671, 5.564], [-1.551, 1.054, 5.564], [-7.757, 8.163, 5.5], [-4.654, 8.163, 5.5], [0.0, 2.546, 5.5], [-3.103, 2.546, 5.5], [-7.757, 4.025, 5.847], [-4.654, 4.025, 5.847], [-9.308, 9.642, 5.847], [-1.551, 4.025, 5.847], [-7.757, 7.942, 7.819], [-4.654, 7.942, 7.819], [-0.0, 2.325, 7.819], [-3.103, 2.325, 7.819], [-6.206, 9.474, 7.987], [-4.654, 3.856, 7.987], [-9.308, 9.474, 7.987], [-1.551, 3.856, 7.987], [-9.308, 5.385, 8.174], [-6.206, 5.385, 8.174], [-0.0, 5.385, 8.174], [-3.103, 5.385, 8.174], [-6.204, 9.247, 10.184], [-4.661, 3.622, 10.195], [-9.31, 9.239, 10.197], [-1.55, 3.628, 10.177], [-9.313, 5.157, 10.389], [-6.207, 5.158, 10.392], [0.002, 5.159, 10.381], [-3.106, 5.154, 10.378], [-7.764, 6.675, 10.517], [-4.656, 6.677, 10.504], [-0.003, 1.066, 10.505], [-1.559, 6.671, 10.51], [-9.318, 4.987, 12.556], [-6.196, 5.018, 12.592], [0.019, 5.02, 12.564], [-3.101, 4.978, 12.536], [-7.772, 6.513, 12.723], [-4.639, 6.508, 12.718], [0.009, 0.902, 12.724], [-1.564, 6.499, 12.718], [-6.182, 7.97, 12.814], [-3.103, 7.992, 12.915], [-9.316, 7.994, 12.953], [-1.545, 2.363, 12.812], [-10.428, 12.431, 15.284], [-9.756, 15.056, 14.999], [-13.673, 16.092, 15.062], [-17.381, 17.096, 14.932], [-14.351, 13.2, 15.515], [-16.773, 19.909, 15.102], [-9.019, 10.467, 15.114], [-8.134, 13.255, 15.536], [-12.137, 14.265, 15.093], [-15.946, 14.999, 14.974], [-11.097, 17.212, 14.769], [-15.117, 18.044, 15.309], [-8.658, 11.846, 17.358], [-7.733, 14.759, 17.347], [-11.669, 15.733, 17.097], [-15.598, 16.498, 17.176], [-12.44, 12.806, 17.244], [-14.764, 19.465, 17.284], [-9.377, 16.506, 17.168], [-10.1, 13.865, 17.288], [-13.911, 14.765, 17.333], [-17.884, 15.702, 17.17], [-13.353, 17.453, 17.383], [-17.107, 18.419, 17.25], [-10.508, 12.368, 19.348], [-9.732, 15.177, 19.348], [-13.611, 16.113, 19.348], [-17.489, 17.049, 19.348], [-14.386, 13.305, 19.348], [-16.714, 19.858, 19.348], [-8.957, 10.496, 19.348], [-8.181, 13.304, 19.348], [-12.059, 14.241, 19.348], [-15.938, 15.177, 19.348], [-11.284, 17.049, 19.348], [-15.162, 17.986, 19.348], [-8.569, 11.9, 21.403], [-7.793, 14.709, 21.403], [-11.672, 15.645, 21.403], [-15.55, 16.581, 21.403], [-12.447, 12.836, 21.403], [-14.774, 19.39, 21.403], [-9.344, 16.581, 21.404], [-10.12, 13.773, 21.404], [-13.999, 14.709, 21.404], [-17.877, 15.645, 21.404], [-13.223, 17.517, 21.404], [-17.102, 18.454, 21.404]]}, "structure_relaxed_by_DFT": {"cell_angstrom": [[1.551, 5.617, 0.0], [-10.86, 5.617, 0.0], [0.0, 0.0, 26.904]], "elements": ["Ta", "Ta", "Ta", "Ta", "C", "C", "C", "C", "Ta", "Ta", "Ta", "Ta", "Ta", "Ta", "Ta", "Ta", "C", "C", "C", "C", "Ta", "Ta", "Ta", "Ta", "Ta", "Ta", "Ta", "Ta", "C", "C", "C", "C", "Ta", "Ta", "Ta", "Ta", "Ta", "Ta", "Ta", "Ta", "C", "C", "C", "C", "Ta", "Ta", "Ta", "Ta", "Zn", "Zn", "Zn", "Zn", "Zn", "Zn", "Cu", "Cu", "Cu", "Cu", "Cu", "Cu", "Zn", "Zn", "Zn", "Zn", "Zn", "Zn", "Cu", "Cu", "Cu", "Cu", "Cu", "Cu", "Zn", "Zn", "Zn", "Zn", "Zn", "Zn", "Cu", "Cu", "Cu", "Cu", "Cu", "Cu", "Zn", "Zn", "Zn", "Zn", "Zn", "Zn", "Cu", "Cu", "Cu", "Cu", "Cu", "Cu"], "positions_angstrom": [[-6.205, 6.671, 5.564], [-3.102, 6.671, 5.564], [-9.308, 6.671, 5.564], [-1.551, 1.054, 5.564], [-7.757, 8.163, 5.5], [-4.654, 8.163, 5.5], [0.0, 2.546, 5.5], [-3.103, 2.546, 5.5], [-7.757, 4.025, 5.847], [-4.654, 4.025, 5.847], [-9.308, 9.642, 5.847], [-1.551, 4.025, 5.847], [-7.757, 7.942, 7.819], [-4.654, 7.942, 7.819], [-0.0, 2.325, 7.819], [-3.103, 2.325, 7.819], [-6.206, 9.474, 7.987], [-4.654, 3.856, 7.987], [-9.308, 9.474, 7.987], [-1.551, 3.856, 7.987], [-9.308, 5.385, 8.174], [-6.206, 5.385, 8.174], [0.0, 5.385, 8.174], [-3.103, 5.385, 8.174], [-6.2, 9.249, 10.163], [-4.66, 3.624, 10.171], [-9.309, 9.238, 10.174], [-1.547, 3.632, 10.154], [-9.303, 5.161, 10.359], [-6.205, 5.163, 10.366], [0.004, 5.166, 10.359], [-3.099, 5.161, 10.354], [-7.757, 6.69, 10.509], [-4.643, 6.689, 10.491], [0.016, 1.078, 10.49], [-1.55, 6.689, 10.499], [-9.314, 4.984, 12.513], [-6.186, 5.025, 12.559], [0.03, 5.022, 12.528], [-3.102, 4.975, 12.5], [-7.768, 6.497, 12.72], [-4.632, 6.498, 12.693], [0.013, 0.889, 12.698], [-1.558, 6.488, 12.71], [-6.172, 7.963, 12.817], [-3.093, 7.996, 12.906], [-9.309, 7.995, 12.948], [-1.531, 2.362, 12.797], [-10.477, 12.477, 15.285], [-9.743, 15.021, 14.936], [-13.742, 16.107, 14.992], [-17.366, 17.072, 14.87], [-14.365, 13.17, 15.471], [-16.822, 19.963, 15.047], [-9.073, 10.522, 14.985], [-8.142, 13.193, 15.482], [-12.173, 14.318, 14.999], [-15.959, 14.959, 14.882], [-11.106, 17.176, 14.713], [-15.165, 18.088, 15.316], [-8.696, 11.832, 17.31], [-7.728, 14.761, 17.254], [-11.686, 15.734, 17.03], [-15.613, 16.475, 17.102], [-12.435, 12.807, 17.175], [-14.766, 19.486, 17.247], [-9.409, 16.483, 17.079], [-10.092, 13.888, 17.256], [-13.911, 14.757, 17.271], [-17.891, 15.71, 17.126], [-13.386, 17.447, 17.326], [-17.105, 18.411, 17.176], [-10.51, 12.368, 19.286], [-9.734, 15.176, 19.286], [-13.613, 16.112, 19.286], [-17.491, 17.049, 19.286], [-14.388, 13.304, 19.286], [-16.715, 19.857, 19.286], [-8.958, 10.495, 19.286], [-8.183, 13.304, 19.286], [-12.061, 14.24, 19.286], [-15.94, 15.176, 19.286], [-11.286, 17.049, 19.286], [-15.164, 17.985, 19.286], [-8.57, 11.9, 21.34], [-7.795, 14.708, 21.34], [-11.673, 15.644, 21.34], [-15.552, 16.581, 21.34], [-12.449, 12.836, 21.34], [-14.776, 19.389, 21.34], [-9.346, 16.581, 21.341], [-10.122, 13.772, 21.341], [-14.0, 14.708, 21.341], [-17.879, 15.644, 21.341], [-13.225, 17.517, 21.341], [-17.103, 18.453, 21.341]]}, "run_times": ["search of a film's placings with PET-MAD (96 atoms): 68 s on 16 vCPUs (AMD EPYC).", "r²SCAN+rVV10 relaxation of a slab, 5 runs (48 to 96 atoms): 32 to 270 s each on 16 vCPUs (AMD EPYC, Intel Xeon)."]}